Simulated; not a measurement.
{"formula": "YSb", "space_group": "Fm-3m", "property": "a calculation that gave no result", "of": {"calculation": "a core-hole calculation", "settings": {"element": "Y", "functional": "hse06"}}, "method": {"name": "a core-hole calculation in HSE06, for the crystal as relaxed in r²SCAN+rVV10", "program": "dft"}, "structure": {"cell": {"a": 6.183}, "sites": [["Y", "4a", 0, 0, 0], ["Sb", "4b", 0.5, 0.5, 0.5]], "relaxed_in": "r²SCAN+rVV10", "starting_structure": "a measured one from the Crystallography Open Database"}, "ground_state": {"method": "r²SCAN+rVV10", "program": "dft", "energy_above_hull_meV_per_atom": 0, "magnetic_order": "none"}, "notes_on_the_results": {"notes": ["The DFT code gave no binding energy for this hole."]}, "run_times": {"this_calculation": ["HSE06 single point (2 atoms, 432 k-points): 9 s on 16 vCPUs (AMD EPYC).", "HSE06 ΔSCF core-level binding energy from a ground state and a spin-polarised core-hole run (32 atoms, 3×3×3 k-mesh): 6.4 min on 32 vCPUs (AMD EPYC).", "Together these used 3.5 vCPU-hours."]}}